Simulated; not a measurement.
{"compound": "SiBr4", "formula": "Br4Si", "g_per_mol": 347.7, "smiles": "Br[Si](Br)(Br)Br", "crystal": "The start is a measured structure (Wolf et al., 2009, doi:10.1107/S0108768109012051; COD 2105707). As it's used here, it's in P2_1/c and is made of molecules, with 4 Br4Si in a primitive cell.", "method": "Plane-wave PAW DFT in VASP 6.6.1, at 520 eV, without spin–orbit coupling. rev-vdW-DF2 relaxed the crystal, with its cell and in its starting symmetry unless a mode at Γ proved clearly unstable, and the free molecule. r²SCAN-D4, r²SCAN+rVV10 and, in all but the dearest crystals, PBE0-D4 are single points on those structures. The compound is taken to stay this crystal and to evaporate whole: melting, other crystal forms, the loss of a ligand and decomposition weren't calculated, so a value doesn't show that it can be sublimed. Each molecule is in a cube that keeps it over 9 Å from its images, with a dipole correction. The crystal's k-mesh is 3×2×2 for its energies, in a primitive cell of 6.7×10.0×10.1 Å. PBE0's exact exchange is cut off at 7 Å in both phases. No larger or smaller molecule was tried in the vapour. Every method shares rev-vdW-DF2's harmonic vibrations. The crystal has no thermal expansion or disorder, which overstates the entropy of sublimation and the pressure. The gas is ideal, with one conformer and any mirror image. Above its melting point the real pressure is the liquid's, which is lower. The vibrations come from finite differences, of 0.015 Å in the gas and 0.015 Å in the crystal, in a cell of 40 atoms at one k-point, with Phonopy and no dipole–dipole correction. Imaginary modes count as real, and none as under 8 cm⁻¹.", "known_errors": ["In a check against measurements, rev-vdW-DF2 met our marks for enthalpies and temperatures, but missed our mark for changes between like compounds. They're mostly halides, carbonyls, cyclopentadienyls and β-diketonates, with no amide or alkoxide. Some vibrations, single points and gases' shapes were redone after its first scores.", "On 69 measured crystals the enthalpy's mean error was 13% in rev-vdW-DF2, 13% in r²SCAN-D4, 19% in r²SCAN+rVV10 and 11% in PBE0-D4, with biases of +8%, +3%, +17% and +3%. Part of that is the measurements', as two of one compound differ by 13% on average, in the 39 that have several. In rev-vdW-DF2 the change between 92 like pairs was off by 14 kJ/mol (81% of its mean size), with the right sign in 40 of the 53 changes of 10 kJ/mol or more.", "On 29, the kelvins at which a measured pressure is reached were off by 8%, 12%, 8% and 12%, in that order of methods, and the pressures by a mean 1.0, 1.6, 1.0 and 1.7 powers of ten. For the 16 metal-organics, hypothetical packings included, log10 of the calculated pressure over the measured one averaged +1.2, +1.9, +0.1 and +2.4, and 9 M(acac)3's entropies of sublimation were 12 to 20% too high, which r²SCAN+rVV10's high enthalpies offset.", "Hypothetical packings were off by 24% in 25 enthalpies and 15% in 6 temperatures, in rev-vdW-DF2. The worst temperature, ZrBr4's, was off by -44%.", "A second DFT program, our DFT code, repeated 44 early crystals' static energies on the same structures. It differed by a mean 1.5% in r²SCAN+rVV10, but was always lower in rev-vdW-DF2: by 4 to 7% for compounds with carbon, and by up to 18% for halides.", "In small crystals, 680 eV (six tested) or finer grids (five) moved the static energies by 0.6% at most. Another 3 Å on the least vacuum and the mesh's least repeat (eleven) moved them by up to 0.3%, or 2% in SbI3. A larger cell for the vibrations moved six crystals' entropies by up to 1.6%, and their lowest optical modes by up to 7%, but in 39 whose first cell had forces of over 0.04 eV/Å it moved the entropy by up to 6%, and in 17 of those a low mode by 10 to 58%. ", "For a random 30 early molecules of over 35 atoms, a longer search of the gas's shapes, from another seed, gained at most 0.6 kJ/mol (0.3% of the static energy). "], "spin": {"net_unpaired_electrons": "0", "about": "No other spin of the crystal's own molecule was calculated."}, "sublimation": [{"change": "SiBr4, crystal → SiBr4, gas", "static_energy_kJ_per_mol": {"rev-vdW-DF2": 62.7, "r²SCAN-D4": 52.2, "r²SCAN+rVV10": 58.5, "PBE0-D4": 69.3, "range": "17.1 kJ/mol, 28% of their mean size"}, "enthalpy_at_298_K_kJ_per_mol": {"rev-vdW-DF2": 57.8, "r²SCAN-D4": 47.3, "r²SCAN+rVV10": 53.7, "PBE0-D4": 64.5, "range": "17.2 kJ/mol, 31% of their mean size"}, "entropy_at_298_K_and_1_bar_J_per_mol_K": 157, "zero_point_change_kJ_per_mol": -1.2}], "vapour_pressure_over_the_crystal": {"°C": [-50, 0, 25, 50], "log10_Pa": {"rev-vdW-DF2": [-0.4, 2.1, 3.1, 3.8], "r²SCAN-D4": [2.1, 4.1, 4.9, 5.5], "r²SCAN+rVV10": [0.6, 2.9, 3.8, 4.5], "PBE0-D4": [-1.9, 0.9, 1.9, 2.8], "range": [4.0, 3.2, 3.0, 2.7]}, "K_at_which_it_is_133_Pa_(1_Torr)": {"rev-vdW-DF2": 273, "r²SCAN-D4": 224, "r²SCAN+rVV10": 254, "PBE0-D4": 305, "range": "81 K, 31% of their mean size"}}, "parts_of_the_first_static_energy_kJ_per_mol": {"parting_the_rigid_molecules_in_rev-vdW-DF2": 62.8, "their_relaxing_in_the_gas_in_rev-vdW-DF2": -0.1, "the_D4_term_of_r²SCAN-D4": 35.4, "the_D4_term_of_PBE0-D4": 78.1}, "in_rev-vdW-DF2": {"mean_bonds_Å": {"measured": {"Si–Br": 2.174}, "relaxed_crystal": {"Si–Br": 2.215}, "gas": {"Si–Br": 2.211}}, "crystal": {"density_g_per_cm3": 3.472, "short_contacts_between_molecules_Å": {"Br···Br": 3.86, "Br···Si": 4.23}, "lowest_optical_modes_at_Γ_cm-1": "24 28 29 29 31 32 33 34 36 37 38 39", "space_group": "P2_1/c", "hall_symbol": "-P 2ybc", "cell_Å_and_degrees": [10.048, 6.676, 10.142, 90.0, 102.086, 90.0], "fractional_sites": "Br 0.8079 0.6123 0.4179; Br 0.6953 0.0822 0.5363; Br 0.9213 0.0815 0.3021; Br 0.5704 0.9282 0.1910; Si 0.7484 0.9257 0.3619"}, "gas": {"SiBr4": {"search": "The learned potential OrbMol-v2 relaxed 8 shaken starts, with any groups turned, and no other isomer tried. DFT relaxed the shape that it has in the crystal's start, and the potential's lowest. They ended within 0.3 kJ/mol.", "dipole_D": 0.0, "symmetry_within_0.3_Å": {"symmetry_number": 12}, "lowest_modes_cm-1": "81 81 127 127 127 233 468 468 468", "structure_Å": "Br -1.608 -0.907 1.217; Br 1.321 1.203 1.303; Br 1.180 -1.598 -0.971; Br -0.892 1.302 -1.549; Si 0.000 0.000 0.000"}}}, "run_times": ["r²SCAN single point on a molecule, to choose its spin, in VASP (5 atoms): 47 s on 16 vCPUs (AMD EPYC).", "rev-vdW-DF2 relaxation of a crystal and its cell in VASP (20 atoms): 196 s on 16 vCPUs (AMD EPYC).", "rev-vdW-DF2 force constants of a crystal by finite differences in VASP (40 atoms): 833 s on 16 vCPUs (AMD EPYC).", "phonons and free energies from the force constants, in Phonopy (20 atoms): 2 s on 4 vCPUs (AMD EPYC).", "single points on a crystal, up to r²SCAN+rVV10, in VASP (20 atoms): 135 s on 16 vCPUs (AMD EPYC).", "single points on a crystal, up to PBE0, in VASP (20 atoms): 946 s on 16 vCPUs (AMD EPYC).", "rev-vdW-DF2 single point on a molecule in its crystal's shape, in VASP (5 atoms): 54 s on 16 vCPUs (Intel Xeon).", "a search of a molecule's shapes, with the learned potential OrbMol-v2 (5 atoms): 11 s on 8 vCPUs (AMD EPYC).", "rev-vdW-DF2 relaxation of a molecule in VASP, 2 runs (5 atoms): 84 to 113 s each on 16 vCPUs (AMD EPYC, Intel Xeon).", "rev-vdW-DF2 force constants of a molecule by finite differences in VASP (5 atoms): 519 s on 16 vCPUs (AMD EPYC).", "single points on a molecule, up to r²SCAN+rVV10, in VASP (5 atoms): 136 s on 16 vCPUs (Intel Xeon).", "single points on a molecule, up to PBE0, in VASP (5 atoms): 67 s on 16 vCPUs (Intel Xeon)."]}